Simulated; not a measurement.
{"formula": "HfV6P4", "space_group": "P-6m2", "property": "orbital make-up of the electronic states", "method": {"name": "r²SCAN, with Löwdin's projections of the states", "program": "our DFT code", "known_error": "In our tests on 61 crystals, our DFT code and VASP agreed within 0.05 eV on a centre and 1 point on a share nine times in ten, but another choice of orbitals often changes a share by 10 to 60% of itself, and typically moves a centre by 0.1 eV, or by 0.3 for an early metal's d and 0.7 for a metal's p."}, "notes": ["Our DFT code projects the states on free atoms' orbitals, made orthogonal by Löwdin's method, and our own script averages over energy, so counts and shares are approximate.", "A shell's centre is the mean energy of the middle 80% of its filled states, over all its element's atoms, and its marks are the means around their 10% and 90% points. Its count includes its share of the bonds, so a formally empty shell has one too.", "Energies are from the Fermi level, and states are counted down to −17 eV. A shell may have gaps between its marks, so its centre is a mean and needn't be a level. Weight in a distant band can pull a mark far out, and the centre too.", "Densities of states are of both spins, and are converged to about 5%, except beside narrow peaks and in dips. Those at the Fermi level are averaged over about 0.1 eV, so beside a steep edge they take in its tail.", "The rest of the states lies in shells that aren't named, such as most elements' outer s, or in no orbital, as between the atoms. Most metals' empty p shells aren't projected on, so their neighbours' counts and shares take in part of that weight.", "These states are calculated without spin–orbit coupling, which would split Hf 5d.", "The remaining notes are on the crystal's structure and ground state.", "r²SCAN can give a metal moments that are too large, or that the real one lacks, and can choose the wrong order."], "values": {"filled_shells": {"Hf 5d": {"electrons_per_atom": 3.2, "centre_eV": -3.28, "lower_mark_eV": null, "upper_mark_eV": -0.8}, "V 3d": {"electrons_per_atom": 4.1, "centre_eV": -2.15, "lower_mark_eV": -5.6, "upper_mark_eV": -0.4}, "P 3p": {"electrons_per_atom": 3.7, "centre_eV": -4.83, "lower_mark_eV": -6.6, "upper_mark_eV": -2.8}}, "states_at_the_fermi_level_per_eV_per_atom": 0.56, "mean_states_per_eV_per_atom_in_ranges_from_the_fermi_level": {"−1.5 to 0 eV": 0.68, "−0.3 to 0 eV": 0.64, "0 to 0.3 eV": 0.59, "0 to 1.5 eV": 0.9}, "shares_at_the_fermi_level_percent": {"V 3d": 81, "Hf 5d": 7, "P 3p": 5, "the rest": 7}, "states_at_the_fermi_level_per_eV_per_atom_of_its_element": {"Hf 5d": 0.46, "V 3d": 0.82, "P 3p": 0.079}}, "structure": {"cell": {"a": 7.248, "c": 3.271}, "sites": [["Hf", "1a", 0, 0, 0], ["V", "3j", 0.5323, 0.4677, 0], ["V", "3k", 0.2015, 0.7985, 0.5], ["P", "1c", "1/3", "2/3", 0], ["P", "3k", 0.8202, 0.1798, 0.5]], "relaxed_in": "r²SCAN", "starting_structure": "a calculated one, made by putting other elements into a structure from the Materials Project or the Crystallography Open Database and relaxing it with the learned potential PET-OMat"}, "ground_state": {"method": "r²SCAN", "program": "our DFT code", "energy_above_hull_meV_per_atom": 59, "magnetic_order": "ferrimagnetic"}, "notes_on_the_results": {"notes": ["Part of Hf 5d lies far down, among the s bands, which pull its lower mark down to −8.6 eV, so that isn't given as a value.", "Within 1.5 eV of the Fermi level the density of states, per eV and atom and averaged over about 0.1 eV, is highest (1.29) at +1.05 eV. Within 1.5 eV of the Fermi level it is lowest (0.50) at +0.30 eV."]}, "run_times": {"this_property": ["Our DFT code, r²SCAN single point with density of states (11 atoms, 396 k-points, 2,420-point k-mesh for the density of states, spin-polarised): 67 s on 16 vCPUs (AMD EPYC)."]}}